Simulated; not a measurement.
{"formula": "Ca2NiTe4O10Cl2", "space_group": "P-1", "property": "band gap", "method": {"name": "HSE06, without phonons or spin–orbit coupling, but for the values that name the coupling", "program": "dft", "known_error": "In our tests on 44 magnetic insulators of 3d metals, HSE06 missed the measured gap, mostly an edge of absorption, by 0.7 eV on average, and was usually too wide."}, "notes": ["The least direct gap is taken within one spin.", "Excitations within a partly filled d shell can absorb light far below this gap.", "That is with the moments along c, and is only an estimate, since a magnet's band edges may be other states in the two methods.", "Coordinates of k are in the reciprocal axes of the conventional cell.", "The remaining notes are on the crystal's structure and ground state.", "r²SCAN+U can choose the wrong magnetic order, or give one to a crystal that really has none."], "caution": "The crystal's structure or ground state is in some doubt; see the notes after the results.", "structure": {"cell": {"a": 5.497, "b": 7.191, "c": 8.737, "alpha": 70.41, "beta": 79.45, "gamma": 77.47}, "sites": [["Ca", "2i", 0.1688, 0.0995, 0.6052], ["Ni", "1a", 0, 0, 0], ["Te", "2i", 0.3903, 0.1811, 0.1095], ["Te", "2i", 0.3895, 0.5856, 0.6484], ["Cl", "2i", 0.1125, 0.6372, 0.1437], ["O", "2i", 0.1117, 0.0556, 0.1849], ["O", "2i", 0.1669, 0.7972, 0.5394], ["O", "2i", 0.3321, 0.3991, 0.5246], ["O", "2i", 0.3501, 0.0438, 0.8728], ["O", "2i", 0.4503, 0.1797, 0.3236]], "relaxed_in": "r²SCAN+U (U = 2.4 eV on Ni)", "starting_structure": "a calculated one from the Open Quantum Materials Database"}, "values": {"band_gap_eV": 4.4, "gap_type": "between opposite spins", "valence_top_at": "zone-boundary point k = (0, 0.5, 0)", "conduction_bottom_at": "zone-boundary point k = (0.5, 0.5, 0.5)", "least_direct_gap_eV": 4.54, "least_direct_gap_at": "zone-boundary point k = (0.5, 0.5, 0.5)", "band_gap_with_spin_orbit_eV": 4.37, "sizes_of_the_largest_moments_within_atomic_spheres_μB": {"Ni": 1.69}}, "ground_state": {"method": "r²SCAN+U", "program": "dft", "energy_above_hull_meV_per_atom": 0, "band_gap_eV": 3.47, "band_gap_with_spin_orbit_eV": 3.44, "magnetic_order": "ferromagnetic", "kind_of_order_is_decided_in_this_method": false}, "notes_on_the_results": {"notes": ["The valence top is in the majority spin, and the conduction bottom in the other.", "The gap with spin–orbit coupling is HSE06's, less the 0.03 eV that the coupling takes from the gap in r²SCAN+U on this structure.", "The remaining notes are on the crystal's structure and ground state.", "The magnetic order is undecided, since the lowest states are too close to rank with confidence.", "The gap depends on the order: in r²SCAN+U and on the same k-points, another state, with opposed spins and no net moment, has a gap that is 0.14 eV wider."]}, "run_times": {"this_property": ["HSE06 single point with band energies (19 atoms, 18 k-points, bands at 8 k-points, spin-polarised): 66 s on 16 vCPUs (AMD EPYC)."]}}